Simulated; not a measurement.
{"formula": "La2Ru3Si5", "space_group": "P4/mnc", "property": "Mössbauer parameters", "of": {"nucleus": "99Ru"}, "method": {"name": "r²SCAN", "program": "dft", "known_error": "In our tests its isomer shifts missed 11 measured ones by 0.06 mm/s on average, of a range of 1.9."}, "notes": ["The parameters are for atoms at rest. Velocities are for the γ ray of 89.4 keV. The coupling is eQVzz, for the excited level's tabulated quadrupole moment Q of +231 mb (Stone, IAEA, INDC(NDS)-0833, 2021). A site's number counts its element's sites in the structure's order.", "The isomer shift is against Ru metal, from the density at the nucleus by a straight line that is fitted to the measured shifts of 11 sites. Four of those are complex ions, which we calculated in salts of our own choice. We haven't compared this nucleus's calculated couplings with measured ones."], "caution": "The crystal's structure or ground state is in some doubt; see the notes after the results.", "values": {"sites": {"Ru1": {"isomer_shift_mm_per_s": -0.3, "quadrupole_coupling_mm_per_s": -0.19, "Vzz_1e21_V_per_m2": -2.42, "asymmetry": 0.05, "Vzz_axis": "at right angles to c"}, "Ru2": {"isomer_shift_mm_per_s": -0.36, "quadrupole_coupling_mm_per_s": 0.15, "Vzz_1e21_V_per_m2": 1.93, "asymmetry": 0.49, "Vzz_axis": "at right angles to c"}}, "mean_isomer_shift_mm_per_s": -0.34}, "structure": {"cell": {"a": 10.855, "c": 5.888}, "sites": [["La", "8h", 0.0717, 0.2324, 0], ["Ru", "4d", 0, 0.5, 0.25], ["Ru", "8h", 0.3515, 0.625, 0], ["Si", "4e", 0, 0, 0.2905], ["Si", "8g", 0.1711, 0.6711, 0.25], ["Si", "8h", 0.1776, 0.4811, 0]], "relaxed_in": "r²SCAN", "starting_structure": "a guess, made by putting other elements into another crystal's structure, and relaxing or resizing it with learned potentials"}, "ground_state": {"method": "r²SCAN", "program": "dft", "energy_above_hull_meV_per_atom": 0, "magnetic_order": "none"}, "notes_on_the_results": {"notes": ["By Löwdin's projections, Ru1's d orbitals hold 7.46 electrons, and dxy + dx²−y² − (dxz + dyz)/2 − dz² is −0.07, with z along the axis of Vzz; Ru2's d orbitals hold 7.49 electrons, and dxy + dx²−y² − (dxz + dyz)/2 − dz² is +0.08, with z along the axis of Vzz. These counts move charge from anions to cations, so they compare only between sites with like neighbours, and to about 0.03 electron. A positive imbalance makes Vzz more positive, but uneven p orbitals, which aren't counted, often outweigh it.", "The remaining notes are on the crystal's structure and ground state.", "Learned potentials relaxed some other structures of this formula and put them higher, and DFT didn't calculate them, so one may still be lower."]}, "run_times": {"this_property": ["r²SCAN single point with electric field gradients, 2 runs (40 atoms): 29 s (72 k-points) and 39 s (160 k-points) on 16 vCPUs (Intel Xeon).", "r²SCAN single point (40 atoms, 160 k-points): 2.0 min on 16 vCPUs (Intel Xeon).", "Together these used 51 vCPU-minutes."]}}